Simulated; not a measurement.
{"formula": "CsNaTe", "space_group": "P4/nmm", "property": "point defect", "of": {"defect": "Na on Cs's site"}, "method": {"name": "HSE06 supercell at one k-point, with the atoms held where r²SCAN+rVV10 left them after a search in PBEsol, and corrected for its size", "program": "VASP 6.6.1, with our DFT code for the band gap and the permittivities, and pydefect 0.10.1 for the correction", "known_error": "This sort of defect wasn't checked systematically, but donors' levels deeper than 0.1 eV were 0.3 eV from measured ones on average, and anion vacancies' 0.5 eV; it binds localised holes less deeply than our study in r²SCAN, by up to 2 eV in the widest gaps."}, "notes": ["Charges from +2 to −2 were calculated, in a supercell of 48 atoms whose images lie 13.6 Å apart. There, at one mean-value k-point, away from Γ, VASP relaxed 21 defect structures with PBEsol, and then, with r²SCAN+rVV10, the best at each charge that the defect held. A relaxation stops, often at its first step in the second functional, once it is predicted to gain under 4 meV more in the first or 8 meV in the second, and that gain is counted. One that runs out of steps may have up to 50 meV left. The size correction (after Kumagai and Oba) uses a static permittivity of 7.3 to 7.6 by axis.", "An electron that might trap itself beside it wasn't sought. Only the nearest neighbours are listed, so longer bonds may be left out.", "The remaining notes are on the crystal's structure and ground state.", "The gap in r²SCAN+rVV10 is typically 20 to 30% too narrow, by our tests.", "With spin–orbit coupling a gap in r²SCAN+rVV10 is usually too narrow, so it needn't be nearer the real one than the gap without."], "caution": "Some of these results are doubtful; see the notes after them.", "values": {"host_band_gap_eV": 2.9, "stable_charges": [0], "transition_levels": []}, "structure": {"origin_choice": 2, "cell": {"a": 5.278, "c": 8.508}, "sites": [["Cs", "2c", 0.25, 0.25, 0.3449], ["Na", "2a", 0.75, 0.25, 0], ["Te", "2c", 0.25, 0.25, 0.7998]], "relaxed_in": "r²SCAN+rVV10", "starting_structure": "a calculated one from the Materials Project"}, "ground_state": {"method": "r²SCAN+rVV10", "program": "our DFT code", "energy_above_hull_meV_per_atom": 0, "magnetic_order": "none"}, "notes_on_the_results": {"notes": ["VASP then ran HSE06 on three of the defect's structures and on the perfect cell, with the atoms held. Those are the states that were stable in r²SCAN or might become so, and the hybrid hasn't tested any other charge. The valence-band top is the perfect cell's highest level, moved by r²SCAN's step from its k-point to the true top, and the gap of 2.9 eV is HSE06's by our DFT code. These values leave out spin–orbit coupling, which narrows the ground state's gap by 0.25 eV.", "The defect is neutral at every Fermi level, with no level found in the gap. No positive state was found to be stable in the gap (though the crossing (+1/0) lies only 0.23 eV inside the valence band). No negative state was found to be stable in the gap (though the crossing (0/−1) lies only 0.18 eV inside the conduction band).", "Counting from the valence-band top, the study from r²SCAN+rVV10's energies, in the same gap, has (+1/0) at 0.21 eV. That study's energy at a charge of +1 isn't plain r²SCAN's, whose self-interaction tends to spread a carrier. The trapped hole's energy is taken from its orbital, as calculated in the same structure without that carrier.", "At a charge of 0, it has 4 Te at 3.39 to 4.83 Å, 3 Na at 3.63 to 4.00 Å and 2 Cs at 4.25 Å, where Cs had 6 Te at 3.87 to 4.64 Å, 4 Na at 3.95 Å and 4 Cs at 4.57 Å (of which 2 Cs are now 4.86 Å away, 1 Na is now 4.36 Å away and 2 Te are now 4.43 Å away), and lies 0.6 Å off the site.", "HSE06 often makes so wide a gap too narrow, by a few tenths of an eV or, in the widest, by over 2 eV, so levels may lie further from one edge or both than is given, and one just inside the true gap may be missed.", "The remaining notes are on the crystal's structure and ground state.", "Learned potentials relaxed some other structures of this formula and put them higher, and DFT didn't calculate them, so one may still be lower."]}, "run_times": {"this_property": ["Our DFT code, r²SCAN single point, 2 runs (6 atoms): 7 s (36 k-points) and 8 s (150 k-points) on 4 vCPUs (AMD EPYC).", "Our DFT code, r²SCAN single point with band energies, 2 runs (6 atoms, 36 k-points): 8 s (bands at 12 k-points) and 12 s (bands at 46 k-points) on 4 vCPUs (AMD EPYC).", "Our DFT code, HSE06 single point with band energies (6 atoms, 75 k-points, bands at 2 k-points): 43 s on 16 vCPUs (Intel Xeon).", "Our DFT code, r²SCAN single point with band energies (6 atoms, 72 k-points, bands at 4 k-points): 13 s on 4 vCPUs (Intel Xeon).", "Our DFT code, r²SCAN DFPT Γ-point phonons, permittivity and Born charges with their ground state (6 atoms, 64 k-points, further k-points of its own for the field's response): 15 s on 16 vCPUs (AMD EPYC).", "pydefect, finite-size charge corrections, 33 runs: 2 to 4 s each on 4 vCPUs, summing to 92 s.", "Its runs, timed or not, include those on the perfect crystal, and the semilocal search for the defect's structures."]}}